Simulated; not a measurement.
{"material": "amorphous Ge₄₄S₃₂Te₂₄", "family": "selector and phase-change alloys", "design": {"base": "Ge", "second": "Te", "second_percent": 24, "third": "S", "third_percent": 32, "fourth": null, "fourth_percent": 0}, "nominal_atomic_percent": {"Ge": 44.0, "S": 32.0, "Te": 24.0}, "method": "One cell of this glass, which learned potentials quenched from the melt and DFT then relaxed. One cell's values scatter about the glass's. The melts were cooled under a load, which was chosen to bring six trial glasses near their measured densities. So fast a quench leaves more disorder than a real glass has, and the composition may really crystallise or unmix. VASP then calculated the cells in r²SCAN+rVV10 at one k-point, without spin. A cell counts as relaxed if no force is over 0.15 eV/Å. A learned potential proposes how the ions follow a strain or a field, and directions in which it slides are pinned. That can leave one cell's modulus a fifth too high. The moduli are Voigt's averages, an upper bound. Neighbours are counted within 0.4 Å of the sum of their covalent radii but not across four-membered rings, and their means are over the atoms. The mean bond length averages each kind of bond's median. The formation energy is from the elements' crystals and molecules, whose runs had their own cutoff and k-meshes, with no correction. The electrons' responses are plain r²SCAN's. The spectrum is of independent electrons on a finer mesh, with the empty bands raised by HSE06's shift. Tauc's line is fitted where α is 100,000 to 400,000 per cm. The index is at 1550 nm, from that spectrum alone. The index leaves out the defects' absorption, below the Tauc gap or under 0.25 eV in r²SCAN. A nearly gapless cell's index can be a fifth from the others'.", "check_against_measurements": {"summary": "Against measurements on chalcogenide films and glasses, this method's mean error, and its root-mean-square error in a change, were: density 3% low and 4% (32 cases, and 1 with no value); Young's modulus 14% low and 20% (32 cases); index 7% high and 11% (18 cases); dielectric constant κ 4% high and 24% (8 cases, and 2 with no value); Tauc gap 22% low and 29% (27 cases). Over amorphous materials of all sorts, they were 1% high and 2% for 50 bond lengths, and 1% high and 13% for 53 coordination numbers. Between like materials the Tauc gap did no better than predicting no change. There were too few cases to judge dielectric constant κ. No formation energy or thermal conductivity was compared.", "properties": {"density": {"bar": "met", "least_change_taken_as_resolved": "10%"}, "Young's modulus": {"bar": "missed, with an error in a change of 20%, against a bar of 13% and 44% for predicting no change", "least_change_taken_as_resolved": "22%"}, "refractive index": {"bar": "missed, with an error in a change of 11%, against a bar of 3.5% and 22% for predicting no change", "least_change_taken_as_resolved": "13%"}, "mean bond length": {"bar": "missed, with an error in a change of 2.7% among films, against a bar of 2% and 22% for predicting no change", "least_change_taken_as_resolved": "4%"}, "mean coordination number": {"bar": "missed, with an error in a change of 13% (15% among films), against a bar of 10% and 69% for predicting no change", "least_change_taken_as_resolved": "17%"}}, "failed": {"Tauc gap, between like materials": "an error in a change of 29%, against a bar of 9% and 24% for predicting no change"}}, "atoms_in_the_cell": {"Ge": 44, "S": 32, "Te": 24}, "density_g_per_cm3": 4.392, "youngs_modulus_gpa": 27.377, "mean_coordination": 2.8, "mean_bond_length_angstrom": 2.468, "formation_energy_ev_per_atom": -0.092, "static_dielectric_constant": 19.81, "refractive_index": 3.592, "tauc_gap_ev": 0.808, "bulk_modulus_gpa": 21.029, "shear_modulus_gpa": 10.669, "electronic_dielectric_constant": 10.641, "hse06_gap_between_levels_at_gamma_ev": 1.024, "failures": [], "structure_from_the_learned_potential": {"cubic_cell_side_angstrom": 14.004, "positions_angstrom": {"Ge": [[12.537, 13.434, 5.427], [1.913, 6.68, 6.246], [4.029, 1.593, 3.13], [2.904, 7.851, 11.785], [9.51, 9.846, 9.741], [0.656, 13.208, 8.063], [8.347, 2.62, 0.222], [3.101, 9.971, 6.238], [1.733, 1.109, 12.186], [1.711, 1.504, 4.239], [10.336, 9.268, 3.605], [9.279, 3.61, 3.363], [13.836, 1.539, 8.155], [5.134, 2.26, 11.622], [8.019, 6.094, 6.229], [3.064, 8.356, 1.288], [2.584, 4.004, 7.8], [6.498, 12.323, 8.603], [2.178, 12.363, 6.233], [10.982, 5.186, 9.107], [5.908, 4.824, 8.828], [13.588, 7.427, 10.358], [4.332, 11.269, 13.074], [5.58, 13.413, 5.455], [5.164, 9.351, 9.076], [11.648, 13.037, 10.456], [10.375, 6.621, 11.126], [8.417, 2.477, 10.686], [2.876, 4.873, 2.678], [8.571, 6.946, 0.632], [11.896, 9.591, 0.601], [4.626, 12.739, 11.05], [9.389, 7.026, 3.029], [10.897, 12.441, 12.755], [1.365, 8.544, 3.186], [3.896, 1.253, 0.63], [11.724, 1.285, 9.479], [6.706, 6.184, 12.386], [10.575, 3.335, 7.061], [4.127, 10.596, 3.949], [12.949, 7.323, 0.262], [9.447, 9.271, 0.266], [5.566, 11.867, 1.282], [10.916, 1.785, 0.693]], "S": [[4.725, 3.693, 3.357], [7.037, 13.874, 7.109], [6.072, 0.674, 3.709], [10.731, 5.292, 3.571], [8.007, 4.086, 9.006], [1.183, 2.966, 9.244], [3.582, 12.239, 2.518], [10.402, 1.732, 3.033], [7.32, 10.266, 8.392], [12.732, 11.379, 13.555], [7.929, 4.048, 12.452], [7.72, 4.082, 1.855], [4.286, 11.668, 8.988], [12.369, 9.877, 2.771], [7.496, 7.035, 4.272], [5.97, 11.267, 5.149], [12.796, 12.269, 7.29], [10.154, 12.029, 9.145], [11.715, 8.512, 11.083], [9.849, 13.784, 0.159], [9.994, 1.363, 8.072], [3.626, 0.073, 6.322], [2.737, 6.194, 8.284], [8.289, 7.358, 11.021], [5.014, 5.515, 10.716], [13.125, 5.99, 8.739], [4.652, 3.137, 7.916], [6.08, 6.474, 7.301], [3.375, 2.908, 13.155], [3.552, 0.64, 10.566], [2.535, 13.643, 13.85], [6.806, 13.21, 10.609]], "Te": [[1.478, 9.049, 9.683], [8.112, 3.426, 5.725], [11.2, 3.014, 11.276], [5.428, 9.211, 2.049], [10.82, 5.78, 13.704], [10.186, 12.83, 4.656], [8.826, 10.867, 12.313], [10.134, 7.115, 7.209], [2.033, 9.936, 13.378], [8.68, 10.738, 2.244], [1.195, 4.27, 5.578], [13.885, 6.421, 2.507], [10.23, 10.341, 5.935], [3.875, 6.073, 0.377], [6.269, 0.663, 13.68], [3.583, 7.055, 4.274], [0.705, 2.763, 2.021], [5.541, 9.242, 11.809], [0.716, 12.877, 3.97], [0.565, 8.889, 6.081], [13.379, 0.671, 0.776], [12.817, 2.027, 5.729], [0.249, 12.485, 10.562], [0.474, 6.155, 12.479]]}}, "structure_relaxed_by_dft": {"cubic_cell_side_angstrom": 14.017, "positions_angstrom": {"Ge": [[12.457, 13.409, 5.64], [1.256, 6.448, 6.193], [4.323, 1.683, 2.872], [2.853, 8.084, 11.61], [9.483, 9.819, 9.872], [0.748, 13.311, 8.207], [8.47, 2.582, 0.087], [3.165, 9.953, 6.1], [1.892, 1.324, 12.055], [2.076, 1.342, 3.922], [10.367, 9.161, 3.662], [9.179, 3.447, 3.373], [13.812, 1.575, 8.21], [5.451, 2.968, 11.512], [7.954, 5.965, 6.179], [2.936, 8.673, 1.253], [2.675, 3.908, 7.734], [6.588, 12.432, 8.587], [2.326, 12.414, 6.442], [11.021, 5.187, 9.143], [5.92, 4.758, 8.783], [13.547, 7.596, 10.359], [4.356, 11.5, 12.971], [5.672, 13.547, 5.443], [5.193, 9.478, 8.947], [11.672, 13.046, 10.591], [10.399, 6.565, 11.227], [8.55, 2.35, 10.464], [2.789, 4.84, 2.682], [8.644, 6.862, 0.686], [11.81, 9.556, 0.588], [4.612, 13.003, 10.961], [9.39, 6.918, 3.102], [10.84, 12.428, 12.844], [1.412, 8.226, 3.199], [4.207, 1.306, 0.389], [11.74, 1.272, 9.625], [6.809, 6.301, 12.827], [10.232, 3.295, 7.165], [4.229, 10.789, 3.9], [12.901, 7.322, 0.262], [9.369, 9.229, 0.295], [5.675, 11.968, 1.186], [11.19, 1.644, 0.869]], "S": [[4.814, 3.815, 3.198], [7.086, 0.018, 7.122], [6.253, 0.734, 3.664], [10.656, 5.117, 3.659], [8.095, 4.192, 8.999], [1.106, 3.088, 9.217], [3.692, 12.421, 2.438], [10.283, 1.554, 3.129], [7.384, 10.381, 8.326], [12.678, 11.251, 13.466], [7.515, 4.018, 12.491], [7.771, 4.012, 1.765], [4.378, 11.836, 8.893], [12.288, 9.966, 2.74], [7.434, 6.966, 4.238], [6.074, 11.398, 5.136], [12.913, 12.249, 7.475], [10.263, 11.951, 9.255], [11.646, 8.548, 11.187], [9.973, 13.64, 0.423], [9.847, 1.3, 8.37], [3.689, 0.205, 6.227], [2.627, 6.113, 8.072], [8.286, 7.283, 11.254], [4.891, 5.23, 10.68], [13.126, 6.105, 8.785], [4.753, 3.042, 7.876], [6.067, 6.469, 7.339], [3.727, 3.148, 13.177], [3.428, 0.75, 10.331], [2.688, 13.816, 13.707], [6.864, 13.327, 10.589]], "Te": [[1.335, 9.254, 9.527], [7.826, 3.312, 5.613], [11.177, 2.973, 11.45], [5.358, 9.171, 2.092], [10.846, 5.659, 13.812], [10.132, 12.692, 4.888], [8.712, 10.894, 12.404], [10.147, 6.93, 7.103], [1.984, 10.141, 13.279], [8.527, 10.519, 2.401], [1.576, 3.534, 5.401], [13.667, 6.394, 2.581], [10.248, 10.145, 6.052], [3.545, 6.302, 0.42], [6.536, 0.474, 13.744], [3.352, 6.904, 4.423], [0.753, 2.514, 1.942], [5.446, 9.347, 11.685], [0.751, 12.929, 4.256], [0.579, 9.354, 5.451], [13.412, 0.166, 1.289], [12.528, 2.0, 5.873], [0.354, 12.778, 10.778], [0.514, 6.354, 12.468]]}}, "run_times": ["melt and quench on a learned NEP in LAMMPS, and an anneal on PET-MAD-S 1.6, 6 runs (100 atoms): 924 to 1,531 s each on 4 vCPUs (AMD EPYC, Intel Xeon).", "r²SCAN+rVV10 relaxation in VASP, 6 runs (100 atoms): 394 to 1,785 s each on 16 vCPUs (AMD EPYC).", "r²SCAN response to a field in VASP, with no result: 99 s on 16 vCPUs (AMD EPYC).", "r²SCAN+rVV10 elastic constants in VASP, 6 runs (100 atoms): 879 to 1,251 s each on 16 vCPUs (AMD EPYC, Intel Xeon).", "HSE06 levels in VASP, 4 runs (100 atoms): 177 to 240 s each on 16 vCPUs (AMD EPYC).", "r²SCAN optical spectrum in VASP, 4 runs (100 atoms): 250 to 822 s each on 16 vCPUs (AMD EPYC, Intel Xeon).", "r²SCAN response to a field in VASP, 3 runs (100 atoms): 1,194 to 2,294 s each on 16 vCPUs (AMD EPYC, Intel Xeon).", "r²SCAN+rVV10 force constants in VASP, 3 runs (100 atoms): 390 to 795 s each on 16 vCPUs (AMD EPYC, Intel Xeon)."]}